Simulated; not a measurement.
{"formula": "Sr5Al9", "space_group": "R-3m", "property": "phonon spectrum", "method": {"name": "harmonic phonons by finite displacements in r²SCAN", "program": "The DFT code for the forces and phonopy 4.13 for the interpolation, with our own scripts for the force constants and sums", "known_error": "In our tests on crystals that r²SCAN makes metals without moments, the entropy at 298 K was typically 2% from the measured one and at worst 13% too low (13 crystals), the highest optical frequency at Γ, without any longitudinal shift, typically 4% and at worst 14% (14), and the zone's boundary wasn't tested."}, "notes": ["The force constants are from frozen waves at 4 distinct wavevectors, on a superlattice that is at least 11 Å across.", "The electrons are smeared by 0.15 eV, which weakens any anomaly that comes from the Fermi surface.", "The sums over the modes are given whether or not the crystal survives to each temperature, and leave out anharmonicity, thermal expansion and the electrons' part.", "The k-points can move a metal's low modes far: in our tests a denser mesh raised one by half in one metal, and made a large imaginary one real in another.", "An instability that the Fermi surface causes between the calculated wavevectors could be missed, as could a weak one to a uniform strain.", "The Debye temperature is that of a Debye spectrum with the same mean frequency, and can lie far from the usual one, which rests on the sound waves.", "The dispersion's lines are in the reciprocal axes of the conventional cell, and run from Γ up to the wave that doubles the primitive cell. A point with * is interpolated, which is least sure for the lowest branches, and can make a real mode imaginary.", "Wavevectors q are in the reciprocal axes of the conventional cell."], "structure": {"cell": {"a": 5.861, "c": 35.612}, "sites": [["Sr", "3a", 0, 0, 0], ["Sr", "6c", 0, 0, 0.1832], ["Sr", "6c", 0, 0, 0.283], ["Al", "3b", 0, 0, 0.5], ["Al", "6c", 0, 0, 0.3764], ["Al", "18h", 0.1632, 0.8368, 0.1011]], "relaxed_in": "r²SCAN", "starting_structure": "a measured one from the Crystallography Open Database"}, "values": {"has_imaginary_modes": false, "highest_frequency_cm-1": 329, "optical_frequencies_at_gamma_cm-1": [66, 75, 75, 81, 81, 104, 113, 113, 127, 127, 128, 130, 149, 149, 150, 150, 157, 165, 174, 174, 176, 176, 197, 203, 203, 204, 204, 205, 205, 214, 214, 236, 251, 265, 265, 265, 265, 324, 329], "frequencies_at_zone_boundary_cm-1": {"q = (0, 0, 3/2)": [39, 39, 50, 50, 57, 67, 98, 99, 99, 104, 104, 117, 123, 128, 128, 149, 149, 150, 150, 156, 172, 172, 177, 178, 178, 200, 203, 203, 203, 203, 206, 206, 214, 214, 235, 248, 264, 264, 267, 267, 325, 325], "q = (0, 1/2, 1)": [52, 71, 72, 96, 98, 101, 103, 103, 104, 112, 115, 115, 117, 119, 124, 142, 146, 147, 159, 164, 164, 166, 176, 180, 188, 190, 203, 206, 208, 208, 212, 213, 217, 218, 220, 239, 267, 268, 280, 281, 318, 319], "q = (1/2, 0, 1/2)": [53, 72, 72, 88, 93, 101, 101, 109, 109, 114, 114, 116, 117, 119, 125, 141, 146, 148, 160, 160, 171, 171, 173, 178, 189, 190, 200, 207, 208, 209, 211, 212, 217, 219, 220, 239, 268, 268, 280, 281, 318, 319]}, "dispersion_cm-1": {"(ζ, 0, 0)": {"ζ = 0": [0, 0, 0, 66, 75, 75, 81, 81, 104, 113, 113, 127, 127, 128, 130, 149, 149, 150, 150, 157, 165, 174, 174, 176, 176, 197, 203, 203, 204, 204, 205, 205, 215, 215, 236, 251, 265, 265, 265, 265, 324, 329], "ζ = 3/4*": [51, 53, 59, 80, 81, 90, 91, 97, 104, 110, 112, 119, 122, 124, 125, 144, 151, 151, 152, 159, 166, 170, 171, 176, 181, 196, 205, 205, 207, 207, 209, 211, 214, 217, 225, 244, 266, 267, 273, 274, 322, 323], "ζ = 3/2": [52, 71, 72, 96, 98, 101, 103, 103, 104, 112, 115, 115, 117, 119, 124, 142, 146, 147, 159, 164, 164, 166, 176, 180, 188, 190, 203, 206, 208, 208, 212, 213, 217, 218, 220, 239, 267, 268, 280, 281, 318, 319]}, "(ζ, ζ, 0)": {"ζ = 0": [0, 0, 0, 66, 75, 75, 81, 81, 104, 113, 113, 127, 127, 128, 130, 149, 149, 150, 150, 157, 165, 174, 174, 176, 176, 197, 203, 203, 204, 204, 205, 205, 215, 215, 236, 251, 265, 265, 265, 265, 324, 329], "ζ = 1/3*": [51, 70, 71, 100, 101, 104, 104, 107, 109, 110, 115, 116, 116, 117, 131, 142, 147, 148, 159, 163, 163, 170, 172, 179, 192, 193, 194, 206, 207, 212, 214, 215, 216, 216, 220, 238, 268, 268, 281, 281, 318, 318], "ζ = 1/2": [52, 71, 72, 96, 98, 101, 103, 103, 104, 112, 115, 115, 117, 119, 124, 142, 146, 147, 159, 164, 164, 166, 176, 180, 188, 190, 203, 206, 208, 208, 212, 213, 217, 218, 220, 239, 267, 268, 280, 281, 318, 319]}, "(0, 0, ζ)": {"ζ = 0": [0, 0, 0, 66, 75, 75, 81, 81, 104, 113, 113, 127, 127, 128, 130, 149, 149, 150, 150, 157, 165, 174, 174, 176, 176, 197, 203, 203, 204, 204, 205, 205, 215, 215, 236, 251, 265, 265, 265, 265, 324, 329], "ζ = 3/4*": [22, 22, 36, 63, 63, 67, 91, 91, 104, 110, 110, 122, 126, 127, 127, 149, 149, 150, 150, 156, 172, 172, 173, 177, 177, 198, 203, 203, 204, 204, 206, 206, 214, 214, 235, 249, 264, 264, 266, 266, 325, 327], "ζ = 3/2": [39, 39, 50, 50, 57, 67, 98, 99, 99, 104, 104, 117, 123, 128, 128, 149, 149, 150, 150, 156, 172, 172, 177, 178, 178, 200, 203, 203, 203, 203, 206, 206, 214, 214, 235, 248, 264, 264, 267, 267, 325, 325]}}, "density_of_states": {"bin_width_cm-1": 20, "percent_of_modes": [0, 0, 3, 5, 6, 16, 5, 10, 12, 5, 19, 3, 1, 8, 2, 3, 2]}, "mean_frequency_cm-1": 170, "mean_frequency_by_element_cm-1": {"Sr": 107, "Al": 205}, "debye_temperature_of_the_mean_frequency_K": 327, "widest_gap_cm-1": 37, "branch_groups": [{"branches": 15, "range_cm-1": [0, 131], "kinetic_energy_percent": {"Sr": 88, "Al": 12}}, {"branches": 21, "range_cm-1": [141, 251], "kinetic_energy_percent": {"Al": 92}}, {"branches": 4, "range_cm-1": [264, 281], "kinetic_energy_percent": {"Al": 99}}, {"branches": 2, "range_cm-1": [318, 329], "kinetic_energy_percent": {"Al": 99}}], "zero_point_energy_meV_per_atom": 31.7, "vibrational_free_energy_meV_per_atom": {"50 K": 31, "100 K": 28, "200 K": 9, "298 K": -20, "600 K": -152, "1000 K": -387}, "vibrational_entropy_J_per_K_mol_atoms": {"50 K": 3.0, "100 K": 10.7, "200 K": 23.9, "298 K": 33.0, "600 K": 49.8, "1000 K": 62.4}, "isochoric_heat_capacity_J_per_K_mol_atoms": {"50 K": 6.7, "100 K": 15.6, "200 K": 21.8, "298 K": 23.4, "600 K": 24.5, "1000 K": 24.8}, "isochoric_specific_heat_at_298_K_J_per_g_K": 0.481, "mean_on_site_force_constant_N_per_m": {"Sr": 66, "Al": 72}, "rms_displacement_along_one_axis_at_298_K_Å": {"Sr": 0.103, "Al": 0.099}, "rms_displacement_along_one_axis_at_0_K_Å": {"Sr": 0.045, "Al": 0.058}, "rms_displacement_by_axis_at_298_K_Å": {"Sr": {"c": 0.11, "perpendicular to c": 0.099}, "Al": {"c": 0.098, "perpendicular to c": 0.1}}}, "ground_state": {"method": "r²SCAN", "program": "dft", "energy_above_hull_meV_per_atom": 0, "magnetic_order": "none"}, "notes_on_the_results": {"notes": ["The zone's boundary is listed only where a wave doubles the cell. The softest mode there has 60% of its kinetic energy on Sr and 40% on Al, and moves the atoms mostly perpendicular to c."]}, "run_times": {"this_property": ["r²SCAN single point, 50 runs: from 11 s (14 atoms, 392 k-points) to 2.1 min (28 atoms, 196 k-points) on 16 vCPUs, summing to 62 min.", "phonopy, phonon spectrum and thermal properties from given force constants (14 atoms): 2 s on 4 vCPUs (Intel Xeon).", "phonopy, phonon density of states from given force constants (14 atoms): 1 s on 4 vCPUs (Intel Xeon).", "phonopy, phonon dispersion from given force constants (14 atoms): 1 s on 4 vCPUs (Intel Xeon).", "Together these used 17 vCPU-hours."]}}